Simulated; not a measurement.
{"material": "amorphous Hf₆₇Y₂₂Lu₁₁ oxide", "family": "amorphous high-κ oxides", "design": {"base": "Hf", "second": "Y", "second_percent": 22, "third": "Lu", "third_percent": 11, "fourth": null, "fourth_percent": 0, "nitrogen": 0}, "nominal_atomic_percent": {"Hf": 23.63, "Lu": 3.88, "O": 64.73, "Y": 7.76}, "method": "One cell of this glass, which learned potentials quenched from the melt and DFT then relaxed. One cell's values scatter about the glass's. Springs kept the hot anions from pairing. So fast a quench leaves more disorder than a real glass has, and the composition may really crystallise or unmix. VASP then calculated the cells in r²SCAN+rVV10 at one k-point, without spin. A cell counts as relaxed if no force is over 0.15 eV/Å. A learned potential proposes how the ions follow a strain or a field, and directions in which it slides are pinned. That can leave one cell's modulus a fifth too high. The moduli are Voigt's averages, an upper bound. Neighbours are counted within 1.32 times the cation's usual distance to its three nearest anions, and their means are over the cations. The mean bond length averages each kind of bond's median. The formation energy is from the elements' crystals and molecules, whose runs had their own cutoff and k-meshes, with no correction. The electrons' responses are plain r²SCAN's. The spectrum is of independent electrons on a finer mesh, with the empty bands raised by HSE06's shift. Tauc's line is fitted where α is 30,000 to 200,000 per cm, and no gap is given where it ends well below the cells' lowest transitions. The index is at 633 nm, from ε∞ in a finite field, with that spectrum's dispersion.", "check_against_measurements": {"summary": "Against measurements on dense films and bulk glasses of oxides and oxynitrides, this method's mean error, and its root-mean-square error in a change, were: density 1% low and 5% (45 cases); Young's modulus 18% low and 21% (29 cases); index 1% high and 3% (34 cases); dielectric constant κ 3% low and 37% (76 cases); Tauc gap 13% low and 23% (31 cases, and 1 with no value). Over amorphous materials of all sorts, they were 1% high and 2% for 50 bond lengths, and 1% high and 13% for 53 coordination numbers. No formation energy or thermal conductivity was compared.", "properties": {"density": {"bar": "met", "least_change_taken_as_resolved": "12%"}, "Young's modulus": {"bar": "missed, with an error in a change of 21% (23% among films), against a bar of 11% and 64% for predicting no change", "least_change_taken_as_resolved": "26%"}, "refractive index": {"bar": "missed, with an error in a change of 4.1% among films, against a bar of 3.5% and 19% for predicting no change", "least_change_taken_as_resolved": "7%"}, "dielectric constant κ": {"bar": "missed, with an error in a change of 37% (45% among films), against a bar of 15% and 90% for predicting no change", "least_change_taken_as_resolved": "57%"}, "Tauc gap": {"bar": "missed, with an error in a change of 23%, against a bar of 9% and 39% for predicting no change", "least_change_taken_as_resolved": "26%"}, "mean bond length": {"bar": "missed, with an error in a change of 2.7% among films, against a bar of 2% and 22% for predicting no change", "least_change_taken_as_resolved": "4%"}, "mean coordination number": {"bar": "missed, with an error in a change of 13% (15% among films), against a bar of 10% and 69% for predicting no change", "least_change_taken_as_resolved": "17%"}}}, "atoms_in_the_cell": {"Hf": 24, "Lu": 4, "O": 66, "Y": 8}, "density_g_per_cm3": 8.581, "youngs_modulus_gpa": 131.832, "mean_coordination": 6.389, "mean_bond_length_angstrom": 2.161, "formation_energy_ev_per_atom": -3.79, "static_dielectric_constant": 18.125, "refractive_index": 2.052, "tauc_gap_ev": 5.53, "bulk_modulus_gpa": 108.894, "shear_modulus_gpa": 50.774, "electronic_dielectric_constant": 4.092, "hse06_gap_between_levels_at_gamma_ev": 5.366, "failures": [], "structure_from_the_learned_potential": {"cubic_cell_side_angstrom": 10.911, "positions_angstrom": {"Hf": [[2.928, 4.447, 3.741], [1.608, 8.965, 5.534], [2.24, 0.446, 9.758], [4.985, 1.716, 3.449], [6.803, 10.042, 8.827], [6.754, 9.824, 3.629], [1.61, 8.317, 8.725], [4.959, 7.228, 2.962], [1.531, 5.195, 6.607], [8.548, 3.642, 10.411], [2.41, 2.462, 1.283], [6.512, 4.338, 4.505], [5.611, 2.15, 9.465], [10.007, 6.211, 8.58], [10.269, 9.82, 3.224], [10.063, 3.625, 2.805], [3.741, 5.071, 9.147], [0.756, 3.262, 9.361], [6.766, 4.623, 7.706], [4.446, 10.245, 6.171], [10.044, 0.637, 8.519], [5.84, 4.348, 1.255], [0.442, 6.648, 3.744], [9.842, 8.953, 10.693]], "Lu": [[8.309, 6.546, 2.49], [7.216, 6.845, 10.252], [3.573, 2.596, 6.892], [4.292, 8.156, 10.794]], "O": [[3.094, 8.745, 6.988], [6.167, 0.401, 10.258], [6.798, 2.732, 0.274], [5.709, 0.451, 4.902], [6.496, 5.737, 6.004], [5.901, 0.267, 2.336], [3.085, 0.593, 0.729], [6.44, 2.988, 2.868], [8.464, 10.369, 2.499], [5.073, 3.627, 7.942], [2.208, 3.474, 5.436], [1.027, 1.438, 8.305], [2.081, 5.966, 2.636], [2.178, 4.143, 10.765], [9.603, 7.777, 3.953], [0.058, 10.295, 5.17], [3.075, 9.977, 4.557], [3.679, 1.601, 9.046], [10.456, 4.772, 10.252], [4.757, 3.213, 4.883], [1.618, 6.932, 5.433], [3.005, 0.696, 6.384], [6.179, 8.646, 10.097], [2.888, 6.771, 9.95], [5.887, 0.71, 7.65], [8.795, 7.905, 8.914], [7.391, 2.928, 8.767], [8.487, 10.364, 7.666], [10.38, 5.66, 2.163], [8.753, 10.626, 10.202], [3.809, 8.475, 1.889], [9.196, 2.703, 1.312], [1.078, 6.438, 8.086], [5.605, 6.092, 8.673], [3.449, 5.703, 7.139], [0.333, 8.759, 7.19], [8.198, 5.253, 9.049], [9.345, 6.327, 6.713], [3.027, 1.465, 3.18], [0.028, 9.259, 1.378], [1.236, 3.383, 2.619], [0.462, 10.054, 9.44], [9.591, 1.69, 6.864], [8.649, 7.672, 0.71], [3.985, 3.651, 2.184], [7.681, 5.135, 0.737], [10.146, 2.39, 4.339], [6.306, 5.614, 2.952], [8.536, 4.588, 3.888], [9.787, 2.288, 9.571], [5.202, 6.363, 0.839], [0.243, 7.477, 10.099], [4.167, 5.909, 4.345], [0.633, 0.419, 2.847], [6.745, 8.11, 2.628], [2.341, 3.86, 8.187], [5.264, 8.571, 4.661], [0.27, 4.943, 4.81], [1.154, 8.572, 3.532], [8.086, 9.98, 5.079], [3.015, 9.476, 9.671], [4.798, 3.885, 10.446], [7.389, 3.303, 6.075], [5.786, 9.054, 7.32], [1.093, 1.835, 10.831], [10.806, 4.267, 7.647]], "Y": [[4.879, 7.138, 6.488], [7.639, 0.979, 6.245], [2.467, 10.137, 2.418], [9.56, 3.811, 5.926], [1.156, 1.354, 4.725], [7.671, 0.821, 0.992], [9.172, 8.534, 6.413], [1.129, 5.919, 0.554]]}}, "structure_relaxed_by_dft": {"cubic_cell_side_angstrom": 10.932, "positions_angstrom": {"Hf": [[2.928, 4.433, 3.74], [1.613, 8.97, 5.543], [2.24, 0.453, 9.774], [4.989, 1.719, 3.457], [6.807, 10.076, 8.836], [6.753, 9.844, 3.629], [1.627, 8.332, 8.735], [4.96, 7.234, 2.964], [1.532, 5.207, 6.614], [8.571, 3.659, 10.431], [2.423, 2.476, 1.274], [6.523, 4.335, 4.518], [5.621, 2.16, 9.496], [10.042, 6.233, 8.587], [10.285, 9.808, 3.221], [10.098, 3.643, 2.823], [3.747, 5.071, 9.161], [0.753, 3.277, 9.375], [6.776, 4.628, 7.72], [4.451, 10.248, 6.165], [10.059, 0.643, 8.554], [5.858, 4.35, 1.264], [0.459, 6.656, 3.74], [9.87, 8.972, 10.706]], "Lu": [[8.327, 6.547, 2.502], [7.244, 6.859, 10.252], [3.58, 2.591, 6.911], [4.3, 8.171, 10.82]], "O": [[3.097, 8.743, 6.999], [6.198, 0.413, 10.284], [6.815, 2.742, 0.283], [5.714, 0.446, 4.91], [6.492, 5.736, 6.018], [5.908, 0.274, 2.342], [3.081, 0.605, 0.729], [6.45, 2.992, 2.88], [8.474, 10.391, 2.515], [5.078, 3.638, 7.97], [2.204, 3.476, 5.443], [1.021, 1.45, 8.33], [2.092, 5.971, 2.637], [2.185, 4.16, 10.769], [9.631, 7.788, 3.927], [0.02, 10.268, 5.181], [3.059, 10.015, 4.565], [3.682, 1.612, 9.071], [10.48, 4.793, 10.262], [4.769, 3.199, 4.906], [1.626, 6.938, 5.439], [3.004, 0.664, 6.426], [6.194, 8.673, 10.105], [2.89, 6.783, 9.943], [5.909, 0.732, 7.677], [8.829, 7.931, 8.936], [7.399, 2.947, 8.8], [8.502, 10.392, 7.688], [10.405, 5.663, 2.163], [8.784, 10.654, 10.221], [3.82, 8.508, 1.907], [9.22, 2.738, 1.32], [1.088, 6.449, 8.096], [5.619, 6.094, 8.704], [3.457, 5.704, 7.154], [0.349, 8.767, 7.208], [8.233, 5.263, 9.037], [9.39, 6.367, 6.715], [3.022, 1.487, 3.185], [0.052, 9.274, 1.372], [1.242, 3.4, 2.606], [0.462, 10.078, 9.452], [9.604, 1.701, 6.899], [8.672, 7.707, 0.716], [4.006, 3.647, 2.189], [7.688, 5.157, 0.726], [10.181, 2.397, 4.357], [6.312, 5.617, 2.964], [8.549, 4.587, 3.896], [9.804, 2.301, 9.599], [5.204, 6.375, 0.858], [0.249, 7.495, 10.104], [4.17, 5.902, 4.345], [0.627, 0.404, 2.876], [6.757, 8.113, 2.656], [2.339, 3.868, 8.197], [5.241, 8.59, 4.665], [0.268, 4.953, 4.806], [1.161, 8.584, 3.54], [8.073, 9.992, 5.094], [3.018, 9.502, 9.693], [4.798, 3.888, 10.481], [7.401, 3.307, 6.094], [5.791, 9.081, 7.326], [1.098, 1.854, 10.85], [10.829, 4.285, 7.658]], "Y": [[4.878, 7.143, 6.496], [7.657, 0.981, 6.257], [2.463, 10.16, 2.424], [9.583, 3.811, 5.939], [1.15, 1.331, 4.748], [7.699, 0.827, 0.995], [9.21, 8.582, 6.422], [1.135, 5.933, 0.547]]}}, "run_times": ["melt and quench on the learned potential PET-MAD-S 1.6 (with VASP's single points, to correct its pressure), 6 runs (102 atoms): 6,672 to 14,063 s each on 4 vCPUs (AMD EPYC).", "r²SCAN+rVV10 relaxation in VASP, 6 runs (102 atoms): 569 to 4,562 s each on 16 vCPUs (AMD EPYC, Intel Xeon).", "r²SCAN response to a field in VASP, 4 runs (102 atoms): 1,352 to 2,580 s each on 16 vCPUs (AMD EPYC, Intel Xeon).", "r²SCAN+rVV10 force constants in VASP, 4 runs (102 atoms): 826 to 1,081 s each on 16 vCPUs (AMD EPYC, Intel Xeon).", "r²SCAN+rVV10 elastic constants in VASP, 6 runs (102 atoms): 1,476 to 2,511 s each on 16 vCPUs (AMD EPYC, Intel Xeon).", "HSE06 levels in VASP, 4 runs (102 atoms): 399 to 500 s each on 16 vCPUs (AMD EPYC).", "r²SCAN optical spectrum in VASP, 4 runs (102 atoms): 662 to 1,183 s each on 16 vCPUs (AMD EPYC, Intel Xeon)."]}